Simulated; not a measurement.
{"formula": "NH4HCO3", "space_group": "Pccn", "property": "band gap under pressure", "method": {"name": "r²SCAN+rVV10, from cells of slightly less and more volume with the shape and atoms relaxed, at 0 K", "program": "dft", "known_error": "In our tests of r²SCAN on nine mostly stiff crystals without moments, the gap's dE/d ln V was on average 1.0 eV from the measured one and its dE/dP 7 meV per GPa, though a soft crystal's error per GPa can be many times that."}, "notes": ["Its molecules, chains or layers are only weakly bound to one another, so the modulus, and any slope per GPa, is rough.", "The remaining notes are on the crystal's structure and ground state.", "In a crystal of molecules, the gap in r²SCAN+rVV10 was typically 35 to 45% narrower than by G₀W₀ in our tests."], "structure": {"cell": {"a": 6.93, "b": 10.649, "c": 8.657}, "sites": [["C", "8e", 0.0084, 0.2453, 0.1582], ["H", "8e", 0.0259, 0.7296, 0.1212], ["H", "8e", 0.1248, 0.5298, 0.8684], ["H", "8e", 0.1629, 0.5589, 0.4522], ["H", "8e", 0.1892, 0.0696, 0.8402], ["H", "8e", 0.197, 0.0651, 0.5123], ["O", "8e", 0.0165, 0.6923, 0.4709], ["O", "8e", 0.0415, 0.6775, 0.2186], ["O", "8e", 0.0739, 0.1448, 0.6762], ["N", "8e", 0.2424, 0.012, 0.4192]], "relaxed_in": "r²SCAN+rVV10", "starting_structure": "a measured one from the Crystallography Open Database"}, "values": {"gap_slope_with_pressure_meV_per_GPa": 218, "gap_slope_with_log_volume_eV": -4.79, "least_direct_gap_slope_with_log_volume_eV": -4.84, "hydrostatic_bulk_modulus_GPa": 21.9}, "ground_state": {"method": "r²SCAN+rVV10", "program": "dft", "energy_above_hull_meV_per_atom": 0, "band_gap_eV": 5.88, "magnetic_order": "none"}, "notes_on_the_results": {"notes": ["With 2% less and more volume (steps of 0.02 in ln V), and the shape and atoms relaxed, the pressure changes by +0.45 and −0.43 GPa, which is a bulk modulus of 21.9 GPa. Each 1% of volume changes a by 0.76%, b by 0.13% and c by 0.10%.", "The r²SCAN+rVV10 gap changes by +96 meV when squeezed and by −96 meV when stretched, so dE/d ln V is −4.79 eV and dE/dP is 218.5 meV per GPa.", "The least direct gap changes by +98 meV when squeezed and by −96 meV when stretched, so its dE/d ln V is −4.84 eV and its dE/dP is 220.4 meV per GPa.", "The remaining notes are on the crystal's structure and ground state.", "Its volume ends 6% smaller than in the measured structure from which it began. The calculation leaves out thermal and zero-point expansion."]}, "run_times": {"this_property": ["r²SCAN+rVV10 relaxation in a fixed cell, 8 runs (80 atoms, 72 k-points): from 16 s (2 steps) to 69 s (7 steps) on 16 vCPUs, summing to 5.1 min.", "r²SCAN+rVV10 single point with band energies, 3 runs (80 atoms, 16 k-points): from 27 s to 66 s (both of those: bands at 33 k-points) on 16 vCPUs (Intel Xeon), summing to 2.0 min.", "Together these used 1.9 vCPU-hours."]}}